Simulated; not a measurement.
{"formula": "CdSe", "space_group": "P6_3mc", "property": "the band gap in LAK, TASK, mTASK or HLE17, semilocal stand-ins for a hybrid", "method": {"name": "a meta-GGA made for gaps, starting from the crystal as relaxed in r²SCAN+rVV10", "program": "VASP 6.6.1", "settings": {"functional": "LAK"}, "run_in": "LAK", "in_general": "Each meta-GGA is self-consistent on the ground state's structure and magnetic order, without spin–orbit coupling. In our tests against measured gaps, mean errors for s–p semiconductors and wide-gap insulators were: TASK +0.1 and −0.5 eV, mTASK +0.4 and +0.5, LAK −0.2 and −2.4, HLE17 −0.3 and −1.7, and r²SCAN −0.6 and −2.5. All were low for oxides with empty d shells, and TASK averaged −0.7 in oxides and fluorides. VASP gives the levels, and our own scripts find the band edges. Any check in GPAW calls Libxc through a wrapper of our own for LAK and HLE17, and makes some of its PAW files afresh."}, "structure": {"cell": {"a": 4.317, "c": 7.041}, "sites": [["Cd", "2b", "1/3", "2/3", 0], ["Se", "2b", "1/3", "2/3", 0.3759]], "relaxed_in": "r²SCAN+rVV10", "starting_structure": "a measured one from the Crystallography Open Database"}, "values": {"band_gap_in_LAK_in_eV": 1.47, "excess_of_the_least_direct_gap_over_the_band_gap_in_LAK_in_eV": 0}, "notes_on_the_results": {"notes": ["Band gap in LAK, by VASP, on the structure that r²SCAN+rVV10 gave: 1.47 eV, direct, at Γ.", "Band gap in r²SCAN+rVV10 itself, by our DFT code in the ground state: 1.09 eV, direct, at Γ."]}, "run_times": {"this_calculation": ["VASP, LAK ground state and band-edge search (4 atoms, 108 k-points): 63 s on 16 vCPUs (AMD EPYC)."]}}